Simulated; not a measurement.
{"material": "amorphous Hf₅₄Zr₂₇Y₁₀Si₉ oxide", "nominal_atomic_percent": {"Hf": 18.31, "O": 66.1, "Si": 3.05, "Y": 3.39, "Zr": 9.15}, "how_its_cells_were_made": "The learned potential PET-MAD-S 1.6 cooled 6 melts of about 100 atoms (starting temperature 4000 to 4500 K) at 89 to 99 K/ps, with its pressure corrected to DFT's, to 45% of their starting temperature, and then to 300 K in a few ps. VASP, in r²SCAN+rVV10 without spin, then relaxed each glass's atoms and volume at 0 K. Springs kept the hot anions from pairing. So fast a quench leaves more disorder than a real glass has, and the composition may really crystallise or unmix.", "cell": "Number 6 of 6. One cell's values scatter about the glass's.", "atoms_in_the_cell": {"Hf": 18, "O": 65, "Si": 4, "Y": 2, "Zr": 9}, "structure": {"method": "A learned potential's quench, last relaxed in r²SCAN+rVV10 by our DFT code.", "cubic_cell_side_angstrom": 10.845, "positions_angstrom": {"Hf": [[0.08, 10.13, 6.52], [1.86, 3.89, 10.66], [6.58, 0.52, 1.27], [5.11, 2.22, 7.12], [3.61, 4.97, 6.64], [3.78, 1.31, 10.65], [2.71, 1.89, 4.64], [9.16, 6.98, 7.27], [5.51, 7.06, 8.36], [8.8, 2.92, 0.12], [5.52, 3.19, 2.22], [6.87, 4.65, 5.65], [7.61, 10.1, 7.26], [7.45, 6.08, 2.65], [5.8, 3.79, 9.62], [1.37, 7.06, 1.02], [1.46, 10.08, 9.69], [10.58, 7.72, 3.9]], "O": [[2.29, 0.09, 0.55], [7.09, 4.19, 3.56], [3.49, 10.45, 9.08], [10.68, 3.72, 10.76], [1.05, 8.81, 7.8], [8.0, 4.35, 9.68], [10.4, 6.33, 0.76], [1.3, 1.8, 3.35], [10.26, 6.53, 8.83], [4.73, 1.26, 1.61], [10.56, 10.37, 10.66], [10.45, 3.1, 7.18], [2.18, 4.15, 4.99], [3.25, 6.56, 1.7], [2.0, 5.74, 10.13], [6.69, 6.51, 4.61], [6.66, 10.0, 2.77], [2.11, 2.2, 9.57], [6.79, 1.74, 2.94], [10.71, 6.93, 5.81], [1.64, 5.11, 7.39], [3.84, 3.24, 3.28], [5.67, 5.94, 6.79], [5.55, 7.52, 2.74], [5.65, 5.12, 1.68], [9.32, 6.08, 3.31], [7.9, 2.79, 5.57], [5.48, 5.79, 9.92], [5.75, 9.22, 8.09], [6.72, 3.49, 7.74], [6.66, 2.64, 0.42], [1.59, 4.29, 1.74], [7.31, 7.09, 0.78], [9.0, 0.28, 3.67], [5.55, 10.57, 10.56], [1.3, 0.93, 5.94], [6.8, 1.02, 7.42], [7.08, 10.03, 5.21], [8.67, 5.25, 6.44], [4.3, 4.13, 8.27], [10.11, 3.68, 4.06], [4.65, 8.2, 10.1], [0.59, 0.38, 8.29], [9.23, 0.53, 6.75], [0.74, 8.5, 2.22], [9.2, 1.64, 9.35], [3.5, 6.87, 7.74], [0.99, 6.08, 3.32], [5.01, 1.9, 9.14], [8.68, 8.48, 3.57], [8.37, 9.97, 9.15], [7.6, 7.08, 8.6], [0.41, 9.5, 4.64], [5.07, 3.71, 5.69], [9.15, 8.88, 6.65], [3.93, 3.36, 0.3], [3.18, 10.81, 3.67], [4.79, 8.57, 5.03], [3.05, 2.55, 6.75], [4.02, 6.12, 4.58], [8.47, 4.8, 1.24], [4.7, 0.98, 5.5], [9.47, 2.64, 1.96], [1.65, 8.18, 10.26], [8.42, 0.64, 0.56]], "Si": [[5.22, 7.2, 4.32], [9.2, 0.11, 10.07], [7.97, 9.88, 3.84], [4.87, 9.66, 9.41]], "Y": [[1.23, 10.68, 2.6], [0.09, 4.76, 5.71]], "Zr": [[8.53, 2.36, 7.44], [1.58, 6.89, 8.44], [5.08, 6.86, 0.83], [5.02, 10.38, 4.25], [8.63, 2.28, 3.76], [10.37, 4.58, 2.22], [1.3, 2.12, 7.64], [8.7, 6.14, 10.4], [2.8, 5.03, 3.28]]}}, "density": {"method": "The volume that VASP's r²SCAN+rVV10 gave after the learned potential's quench.", "known_error": "It was 4% from the measured density (root mean square) in 45 oxide glasses and dense films.", "g_per_cm3": 6.98}, "thermal_conductivity": {"method": "Calculated by the harmonic theory of Allen and Feldman, in r²SCAN+rVV10 without spin, by our plane-wave PAW DFT code. That relaxed the cell's atoms again at its volume, to 0.003 eV/Å, and found its force constants by perturbation theory, at 500 eV and Γ. They were interpolated to 4×4×4 wavevectors, with the long-ranged forces of the Born charges. A mode's diffusivity sums its couplings to the others by the heat flux, and we gave that sum's delta function a Gaussian's standard deviation of 1.1 meV, which is four spacings of the lower half of the modes. The modes have Bose–Einstein statistics, and the structure is frozen at every temperature. Anharmonicity, the long free paths of sound waves, any electrons' heat and a film's interfaces are left out.", "known_error": "It usually reads low, and it failed its check on films. For about 55 bulk oxide glasses at room temperature, it gave a median 0.8 of the measured value, and 0.65 to 1.1 for eight in ten. About a quarter of those were measured as diffusivities, which we multiplied by our own heat capacities. For 19 oxide and nitride films the median was 0.8 too, but that range was 0.5 to 1.6, and it predicted the changes between one laboratory's films no better than assuming none. In–Zn and In–Ga–Zn oxides read 0.45 to 0.75, and no oxide of Hf or Zr could be checked. Other temperatures are nearly unchecked, and the cold values can be much lower still, as Si₃N₄'s was at 100 K.", "at_300_k_w_per_m_k": 0.805, "along_x_y_and_z_at_300_k_w_per_m_k": [0.836, 0.796, 0.783], "by_temperature_w_per_m_k": {"100 K": 0.396, "150 K": 0.55, "200 K": 0.664, "250 K": 0.746, "300 K": 0.805, "400 K": 0.88, "500 K": 0.922, "600 K": 0.948}}, "dielectric_response": {"method": "Perturbation theory in r²SCAN+rVV10 by our DFT code, on a shifted 2×2×2 mesh, with the ions' part from the harmonic modes at Γ. One soft mode can dominate that part in a cell.", "known_error": "These weren't themselves checked against measurements. In 356 oxide cells both constants were a median 2% above those of a method in VASP, whose static constant erred by about 25% against measured oxides. That one was 1.6 to 1.8 times too high for five of nine films with much La or Zr, and only 0.4 to 0.6 of the four highest measured constants, those of Nb₂O₅, SrTa₂O₆, LaLuO₃ and a bismuth borate.", "electronic_dielectric_constant": 4.01, "static_dielectric_constant": 17.7, "mean_born_charges_e": {"Hf": 4.86, "O": -2.39, "Si": 3.63, "Y": 4.03, "Zr": 5.02}}, "run_times": ["r²SCAN+rVV10 relaxation, perturbation theory with a field and Allen–Feldman sums in our DFT code (98 atoms): 635 s on 16 vCPUs (AMD EPYC)."]}